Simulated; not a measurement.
{"formula": "AcRuIrGe2", "space_group": "I-4m2", "property": "orbital make-up of the electronic states", "method": {"name": "r²SCAN, with Löwdin's projections of the states", "program": "our DFT code", "known_error": "In our tests on 61 crystals, our DFT code and VASP agreed within 0.05 eV on a centre and 1 point on a share nine times in ten, but another choice of orbitals often changes a share by 10 to 60% of itself, and typically moves a centre by 0.1 eV, or by 0.3 for an early metal's d and 0.7 for a metal's p."}, "notes": ["Our DFT code projects the states on free atoms' orbitals, made orthogonal by Löwdin's method, and our own script averages over energy, so counts and shares are approximate.", "A shell's centre is the mean energy of the middle 80% of its filled states, over all its element's atoms, and its marks are the means around their 10% and 90% points. Its count includes its share of the bonds, so a formally empty shell has one too.", "Energies are from the Fermi level, and states are counted down to −12 eV, or −17 for Ac 6d, Ge 4s and Ge 4p. A shell may have gaps between its marks, so its centre is a mean and needn't be a level. Weight in a distant band can pull a mark far out, and the centre too.", "Densities of states are of both spins, and are converged to about 5%, except beside narrow peaks and in dips. Those at the Fermi level are averaged over about 0.1 eV, so beside a steep edge they take in its tail.", "The rest of the states lies in shells that aren't named, such as most elements' outer s, or in no orbital, as between the atoms. Most metals' empty p shells aren't projected on, so their neighbours' counts and shares take in part of that weight.", "The d shell of Ac is wide enough to take in part of the neighbours' states, so its weight in the filled states and at the Fermi level can be too high.", "The f shell of Ac is empty in the free atom, so its count is mixed in from other states, and its weight in the filled states and at the Fermi level depends much on the projection.", "These states are calculated without spin–orbit coupling, which would split Ir 5d."], "values": {"filled_shells": {"Ac 6d": {"electrons_per_atom": 2.1, "centre_eV": -3.51, "lower_mark_eV": -9.5, "upper_mark_eV": -0.5}, "Ac 5f": {"electrons_per_atom": 0.5, "centre_eV": -3.64, "lower_mark_eV": -9.3, "upper_mark_eV": -0.7}, "Ru 4d": {"electrons_per_atom": 7.4, "centre_eV": -2.45, "lower_mark_eV": -5.0, "upper_mark_eV": -1.0}, "Ir 5d": {"electrons_per_atom": 8.0, "centre_eV": -3.26, "lower_mark_eV": -5.4, "upper_mark_eV": -1.5}, "Ge 4s": {"electrons_per_atom": 1.3, "centre_eV": -9.54, "lower_mark_eV": -10.6, "upper_mark_eV": -5.3}, "Ge 4p": {"electrons_per_atom": 2.7, "centre_eV": -3.86, "lower_mark_eV": -6.9, "upper_mark_eV": -1.5}}, "states_at_the_fermi_level_per_eV_per_atom": 0.44, "mean_states_per_eV_per_atom_in_ranges_from_the_fermi_level": {"−1.5 to 0 eV": 0.56, "−0.3 to 0 eV": 0.36, "0 to 0.3 eV": 0.45, "0 to 1.5 eV": 0.6}, "shares_at_the_fermi_level_percent": {"Ac 6d": 30, "Ru 4d": 22, "Ge 4p": 19, "Ir 5d": 13, "Ac 5f": 4, "Ge 4s": 3, "the rest": 10}, "states_at_the_fermi_level_per_eV_per_atom_of_its_element": {"Ac 6d": 0.67, "Ac 5f": 0.088, "Ru 4d": 0.48, "Ir 5d": 0.28, "Ge 4s": 0.031, "Ge 4p": 0.2}}, "structure": {"cell": {"a": 4.3, "c": 10.693}, "sites": [["Ac", "2a", 0, 0, 0], ["Ru", "2c", 0, 0.5, 0.25], ["Ir", "2d", 0, 0.5, 0.75], ["Ge", "4e", 0, 0, 0.3624]], "relaxed_in": "r²SCAN", "starting_structure": "a calculated one from the Alexandria database"}, "ground_state": {"method": "r²SCAN", "program": "our DFT code", "energy_above_hull_meV_per_atom": 0, "magnetic_order": "none"}, "notes_on_the_results": {"notes": ["Within 1.5 eV of the Fermi level the density of states, per eV and atom and averaged over about 0.1 eV, is highest (1.28) at +1.05 eV. It stays above half of that from +0.88 to +1.33 eV. Within 1.5 eV of the Fermi level it is lowest (0.27) at −0.40 eV."]}, "run_times": {"this_property": ["Our DFT code, r²SCAN single point with density of states (5 atoms, 9×9×9 k-mesh, 17×17×17 k-mesh for the density of states): 3.1 min on 4 vCPUs (Intel Xeon)."]}}